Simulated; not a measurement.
{"formula": "YZrTaN3", "space_group": "P2_1/m", "property": "band gap", "method": {"name": "HSE06, without phonons or spin–orbit coupling, but for the values that name the coupling", "program": "dft", "known_error": "In our tests HSE06 closed several narrow gaps, of up to 0.3 eV, and an optical one of 0.75 eV. A zero can also be false where the real crystal has a lower symmetry."}, "notes": ["The calculation keeps the crystal's symmetry, so it could miss a gap that needs orbitals or charges to order, or atoms to pair."], "structure": {"cell": {"a": 5.625, "b": 3.234, "c": 8.376, "beta": 103.08}, "sites": [["Y", "2e", 0.1497, 0.25, 0.1894], ["Zr", "2e", 0.7325, 0.25, 0.4505], ["Ta", "2e", 0.3748, 0.25, 0.8648], ["N", "2e", 0.0589, 0.25, 0.6642], ["N", "2e", 0.5416, 0.25, 0.6577], ["N", "2e", 0.7575, 0.25, 0.008]], "relaxed_in": "r²SCAN", "starting_structure": "a calculated one from the Alexandria database"}, "values": {"band_gap_eV": 0.0, "band_gap_with_spin_orbit_eV": 0.0}, "ground_state": {"method": "r²SCAN", "program": "dft", "energy_above_hull_meV_per_atom": 49, "band_gap_eV": 0.0, "band_gap_with_spin_orbit_eV": 0.0, "magnetic_order": "none"}, "notes_on_the_results": {"notes": ["When HSE06 is made self-consistent with spin–orbit coupling, there is still no gap."]}, "run_times": {"this_property": ["HSE06 single point with band energies (12 atoms, 120 k-points, bands at 11 k-points): 25 s on 16 vCPUs (AMD EPYC).", "HSE06 single point (12 atoms, 120 k-points): 17 s on 16 vCPUs (AMD EPYC).", "r²SCAN+SOC single point with band energies (12 atoms, 180 k-points, with a search for the band edges over many further k-points): 26 s on 16 vCPUs (AMD EPYC).", "HSE06+SOC single point with band energies (12 atoms, 120 k-points, bands at 4 k-points): 2.0 min on 16 vCPUs (AMD EPYC).", "Together these used 50 vCPU-minutes."]}}